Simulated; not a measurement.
{"formula": "Y2HfInN", "space_group": "P4/mmm", "property": "Bader charges", "method": {"name": "r²SCAN, with Bader's analysis of the density", "program": "our DFT code", "known_error": "In our tests on over 100 crystals, our DFT code's and VASP's mean charges of an element differed by 0.01 e in the median, and by about 0.3 e at most, in perchlorates, where our DFT code's match a calculation with all the electrons."}, "notes": ["A Bader charge is not an oxidation state: in a salt it's usually smaller, and in an alloy it also counts how the atoms share the space.", "Our own script averages the atoms' charges, and gives any maximum of the density on a bond between two like atoms of a non-metal or metalloid to those atoms.", "The values leave out spin–orbit coupling.", "The remaining notes are on the crystal's structure and ground state.", "r²SCAN can give a metal moments that are too large, or that the real one lacks, and can choose the wrong order."], "caution": "Some of these results are doubtful; see the notes after them.", "structure": {"cell": {"a": 4.867, "c": 4.385}, "sites": [["Y", "2e", 0, 0.5, 0.5], ["Hf", "1a", 0, 0, 0], ["In", "1c", 0.5, 0.5, 0], ["N", "1b", 0, 0, 0.5]], "relaxed_in": "r²SCAN", "starting_structure": "a calculated one from the Alexandria database"}, "values": {"mean_charges_e": null}, "ground_state": {"method": "r²SCAN", "program": "our DFT code", "energy_above_hull_meV_per_atom": 112, "magnetic_order": "ferromagnetic", "kind_of_order_is_decided_in_this_method": false}, "notes_on_the_results": {"notes": ["A run for this analysis departs from the ground state's: a moment differs by 0.73 μB. So one of the two isn't converged, or they are in different states. For that reason its figures, which follow, don't count as the crystal's values.", "Bader charges, in e, as each element's mean: Y +1.50, Hf +0.91, In −1.84 and N −2.08.", "The atoms' regions have mean volumes, in Å³, of: Y 16.3, Hf 20.9, In 35.9 and N 14.4.", "The remaining notes are on the crystal's structure and ground state.", "The magnetic order is undecided, since the lowest states are too close to rank with confidence."]}, "run_times": {"this_property": ["Our DFT code, r²SCAN single point with Bader charges, 2 runs (5 atoms, 864 k-points, spin-polarised): 90 to 91 s each on 4 vCPUs (Intel Xeon)."]}}